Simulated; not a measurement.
{"about": "The threshold displacement energy is the least kinetic energy that one atom of a crystal has to be given for a defect to be left behind. It decides which ions and electrons damage the crystal in plasma etching, ion implantation and electron microscopy, and it depends strongly on the direction of the kick.", "case": "N, bonded to 4 B, in BN (zinc blende structure), kicked in one direction (about 3° off [−1 −1 −1], 3° from pointing at a bonded neighbour)", "series": ["Displacing N, bonded to 4 B, in BN (zinc blende structure), as the kick's direction (indexed in cubic axes) changes", "Displacing an atom X, bonded to 4 A, in crystals AX of the zinc blende structure, with the kick's direction fixed (about 3° off [−1 −1 −1], 3° from pointing at a bonded neighbour), as the crystal changes"], "method": "Born–Oppenheimer molecular dynamics in r²SCAN, in VASP (plane waves to 400 eV, the PAW files B_GW, N_GW_new, the Γ point alone, no spin, and Gaussian smearing of 0.1 eV), in a cell of 184 atoms at the lattice constants of r²SCAN. One atom of the relaxed crystal is given the kick, and our own velocity Verlet integrator moves the atoms on VASP's forces. Friction on the half of the atoms that lie farthest from the kick stands in for the rest of the crystal. A trajectory ends once every atom is back on a site of its own element, though not necessarily its first one, or once the damage has stopped changing. What is left is then relaxed, and counts as damage if an atom is still out of place and the cell lies over 0.5 eV above the perfect one. The kick is raised in strides of 20%, or more while no atom gets far, and the first stride that leaves damage is halved. Where an atom first went over 1.8 bonds and came back, at under two thirds of the threshold, the kicks 9.5% on either side are tried too.", "limits": "The nuclei are classical and start at rest, with no thermal or zero-point motion, which would blur the threshold. The electrons stay in their lowest state without spin, so excited states and doping play no part. The cell as a whole is neutral, though a vacancy and an interstitial in it can take opposite charges. Damage counts as lasting if it's still there at the end, however small the barrier to its healing, so much of it may not survive at room temperature. A stronger kick doesn't always leave more damage, and a narrow window of damage can be missed between the kicks that were tried, or below them.", "tests_of_the_method": "The cell's size, the friction and the rules for ending a trajectory were tested without DFT, on 180 thresholds in eight classical models of Si, diamond, SiC, GaN, CdTe, quartz and MgO, against longer runs in cells of about 4,000 atoms with no friction, and with the damage relaxed in both. Of the thresholds for any damage, 60% were the same and 86% within 20%, but 8% differed by over a factor of 1.5, and those for a vacancy and an interstitial did about as well. In the same models a search in steps of 9.5% found a lower window of damage in a tenth of the cases, a median 30% lower. The PAW files' errors at short range are from two free atoms' energy in r²SCAN, in VASP at 400 eV, less that with all electrons, in PySCF. Of 24 relaxed vacancy–interstitial pairs that were drawn at random (in Al2O3, AlN, GaAs, Ge, MgO, Si3N4, SiC, SiGe, SiO2), and run for 0.5 ps at about 250 K, 24 lasted. ", "lab_check": "In tetrahedral semiconductors this method passed its check against measurements. It sets r²SCAN's least threshold for a vacancy and an interstitial, over 10 to 16 directions, against one study's least threshold for each atom, as measured by irradiation with electrons: Si in Si, 10.4 against 12.9 eV (−19%, Loferski and Rappaport, Phys. Rev. 111, 432 (1958)); Ge in Ge, 9.52 against 14.5 eV (−34%, Loferski and Rappaport, Phys. Rev. 111, 432 (1958)); C in diamond, 31.1 against 35 eV (−11%, Phys. Rev. B 14, 3690 (1976)); C in SiC (3C), 18 against 21 eV (−14%, Limoge, C. R. Physique 9, 370 (2008)); As in GaAs, 10.4 against 10 eV (+4%, Barry et al., IEEE Trans. Nucl. Sci. 37, 1726 (1990)); P in InP, 10.4 against 8 eV (+30%, Massarani and Bourgoin, Phys. Rev. B 34, 2470 (1986)); Ga in GaN, 23.7 against 19 eV (+25%, IEEE Trans. Nucl. Sci. (2002)). The median error is 19%, against a pass mark of 25%. Of the 13 pairs whose measured values differ by a factor of 1.5 or more, 11 are in the right order, against a mark of 80%, and the error in their log ratios is 32% of those ratios' size, against a mark of 50%. Our rule for an empty site was changed after InP's first results had been seen. That is 7 of the 14 atoms that were planned, and the rest were left out for their cost and their little use in chips. Indium in InP wasn't among them, as its two measurements disagree (3 to 4 eV, and 6.7), but our 10.4 eV is at least 55% over both, and with 6.7 the pairs' order would just miss its mark. Our damage may be among any element and has to last only a picosecond or less, whereas a measurement is put down to one element, and sees only defects that last far longer.", "crystal_in_r²SCAN": {"name": "BN (zinc blende structure)", "axes_in_which_directions_are_indexed_Å": {"a": [3.609, 0.0, 0.0], "b": [0.0, 3.609, 0.0], "c": [0.0, 0.0, 3.609]}, "volume_per_atom_Å³": 5.88, "masses_Da": {"B": 10.81, "N": 14.01}, "shortest_distance_between_the_supercell's_images_Å": 11.1, "the_struck_atom's_bonds_Å": {"B": [1.56, 1.56, 1.56, 1.56]}, "the_struck_atom's_Bader_charge": -2.19, "mean_Bader_charges": {"B": 2.19, "N": -2.19}}, "direction": {"name": "about 3° off [−1 −1 −1], 3° from pointing at a bonded neighbour", "unit_vector": [-0.535, -0.607, -0.587], "atoms_near_its_line": [{"element": "B", "ahead_Å": 1.56, "aside_Å": 0.08}, {"element": "N", "ahead_Å": 2.03, "aside_Å": 1.55}, {"element": "N", "ahead_Å": 2.06, "aside_Å": 1.5}, {"element": "N", "ahead_Å": 2.16, "aside_Å": 1.37}, {"element": "B", "ahead_Å": 3.62, "aside_Å": 1.53}, {"element": "B", "ahead_Å": 3.72, "aside_Å": 1.29}, {"element": "N", "ahead_Å": 4.18, "aside_Å": 1.43}, {"element": "N", "ahead_Å": 4.22, "aside_Å": 1.33}]}, "threshold_displacement_energy_in_r²SCAN": {"for_any_lasting_damage": {"eV": 93.0, "between_eV": [88.7, 97.2]}, "for_a_vacancy_and_an_interstitial": {"eV": 93.0, "between_eV": [88.7, 97.2]}, "about": "Each is the middle of the two kicks that it lies between. The second needs an empty site: one that is left over when as many sites as possible are each given an atom of their own, within 0.8 of their shortest bond, or 0.65 for an atom of another element that has a nearer site. The second is usually sought up to three times the first, or 153 eV. The first also counts switched bonds and swapped atoms, if they cost over 0.5 eV. Either counts damage among any of the crystal's elements, and not only the struck one."}, "kicks_tried_in_r²SCAN": [{"kick_eV": 11.9, "outcome": "no damage: the crystal healed", "farthest_move_of_the_struck_atom_Å": 0.59, "most_kinetic_energy_of_another_atom_eV": 5.0, "fs": 68, "steps": 45, "drift_in_energy_as_percent_of_the_kick": 1.1}, {"kick_eV": 17.2, "outcome": "no damage: the crystal healed", "farthest_move_of_the_struck_atom_Å": 0.67, "most_kinetic_energy_of_another_atom_eV": 8.3, "fs": 70, "steps": 56, "drift_in_energy_as_percent_of_the_kick": 0.6}, {"kick_eV": 20.6, "outcome": "no damage: the crystal healed", "farthest_move_of_the_struck_atom_Å": 0.71, "most_kinetic_energy_of_another_atom_eV": 10.7, "fs": 71, "steps": 61, "drift_in_energy_as_percent_of_the_kick": -0.1}, {"kick_eV": 24.8, "outcome": "no damage: the crystal healed", "farthest_move_of_the_struck_atom_Å": 0.76, "most_kinetic_energy_of_another_atom_eV": 13.5, "fs": 77, "steps": 66, "drift_in_energy_as_percent_of_the_kick": -0.4}, {"kick_eV": 27.1, "outcome": "no damage: the crystal healed", "farthest_move_of_the_struck_atom_Å": 0.78, "most_kinetic_energy_of_another_atom_eV": 15.3, "fs": 95, "steps": 73, "drift_in_energy_as_percent_of_the_kick": -0.5}, {"kick_eV": 29.7, "outcome": "no damage: the crystal healed as it was relaxed", "farthest_move_of_the_struck_atom_Å": 0.8, "most_kinetic_energy_of_another_atom_eV": 17.2, "fs": 159, "steps": 80, "drift_in_energy_as_percent_of_the_kick": -0.7}, {"kick_eV": 32.6, "outcome": "no damage: the crystal healed", "farthest_move_of_the_struck_atom_Å": 0.82, "most_kinetic_energy_of_another_atom_eV": 19.3, "fs": 140, "steps": 92, "drift_in_energy_as_percent_of_the_kick": -1.0}, {"kick_eV": 35.7, "outcome": "no damage: the crystal healed", "farthest_move_of_the_struck_atom_Å": 0.84, "most_kinetic_energy_of_another_atom_eV": 21.8, "fs": 128, "steps": 92, "drift_in_energy_as_percent_of_the_kick": -0.9}, {"kick_eV": 42.8, "outcome": "no damage: the crystal healed", "farthest_move_of_the_struck_atom_Å": 0.89, "most_kinetic_energy_of_another_atom_eV": 27.4, "fs": 115, "steps": 95, "drift_in_energy_as_percent_of_the_kick": -0.7}, {"kick_eV": 51.4, "outcome": "no damage: the crystal healed", "farthest_move_of_the_struck_atom_Å": 0.94, "most_kinetic_energy_of_another_atom_eV": 34.4, "fs": 97, "steps": 101, "drift_in_energy_as_percent_of_the_kick": -0.7}, {"kick_eV": 61.6, "outcome": "no damage: the crystal healed", "farthest_move_of_the_struck_atom_Å": 0.98, "most_kinetic_energy_of_another_atom_eV": 42.8, "fs": 89, "steps": 109, "drift_in_energy_as_percent_of_the_kick": -0.7}, {"kick_eV": 74.0, "outcome": "no damage: the crystal healed", "farthest_move_of_the_struck_atom_Å": 1.03, "most_kinetic_energy_of_another_atom_eV": 53.3, "fs": 161, "steps": 154, "drift_in_energy_as_percent_of_the_kick": -1.1}, {"kick_eV": 88.7, "outcome": "no damage: the crystal healed", "farthest_move_of_the_struck_atom_Å": 1.09, "most_kinetic_energy_of_another_atom_eV": 66.1, "fs": 230, "steps": 183, "drift_in_energy_as_percent_of_the_kick": -1.3}, {"kick_eV": 97.2, "outcome": "damage (empty sites: 1 B; atoms between sites or sharing one: 1 B and 1 N; atoms on another element's site: 1 B)", "farthest_move_of_the_struck_atom_Å": 1.14, "most_kinetic_energy_of_another_atom_eV": 73.4, "stored_energy_eV": 20.23, "fs": 222, "steps": 168, "drift_in_energy_as_percent_of_the_kick": -1.0}, {"kick_eV": 106.0, "outcome": "damage (empty sites: 1 B; atoms between sites or sharing one: 1 B and 1 N; atoms on another element's site: 1 B)", "farthest_move_of_the_struck_atom_Å": 1.33, "most_kinetic_energy_of_another_atom_eV": 81.1, "stored_energy_eV": 20.23, "fs": 289, "steps": 202, "drift_in_energy_as_percent_of_the_kick": -0.6}], "course_of_the_weakest_damaging_kick_in_r²SCAN": {"kick_eV": 97.2, "columns": ["fs", "the struck atom's distance from its site, Å", "its kinetic energy, eV", "the cell's potential energy, eV"], "rows": [[2.48, 0.85, 49.15, 41.16], [3.53, 1.04, 8.48, 41.01], [5.2, 1.11, 1.73, 20.87], [7.71, 1.14, 2.2, 28.46], [11.39, 1.14, 2.63, 29.13], [17.09, 1.09, 2.24, 38.94], [25.89, 0.71, 4.81, 56.26], [38.9, 0.53, 2.47, 65.45], [58.43, 0.33, 1.62, 56.24], [86.86, 0.27, 0.73, 47.39], [129.97, 0.07, 0.1, 42.76], [196.2, 0.12, 0.21, 34.14]], "highest_potential_energy": {"eV": 67.2, "as_percent_of_the_kick": 69, "fs": 41.4, "the_struck_atom's_distance_from_its_site_Å": 0.63}, "most_kinetic_energy_of_another_atom": {"element": "B", "eV": 73.41, "fs": 4.9}, "closest_approaches_Å": {"B–B": 1.31, "B–N": 0.74, "N–N": 1.04}, "error_of_the_PAW_files_for_two_free_atoms_that_close_as_percent_of_the_kick": {"B–B": 0.0, "B–N": 1.0, "N–N": 0.3}}, "what_it_leaves_in_r²SCAN": {"kick_eV": 97.2, "the_struck_atom_ends": "on its own site, 0.1 Å from its start", "empty_sites": [{"element": "B", "from_the_struck_atom's_site_Å": 1.56}], "atoms_out_of_place": 3, "those_atoms": [{"atom": "another B (number 0)", "moved_Å": 4.77, "nearest_site": "N", "from_that_site_Å": 0.13, "from_the_nearest_empty_site_or_its_periodic_image_Å": 4.77, "neighbours_Å": [["N", 1.34], ["B", 1.72], ["B", 1.73], ["B", 1.74], ["B", 1.76]]}, {"atom": "another N (number 99)", "moved_Å": 1.46, "nearest_site": "B", "from_that_site_Å": 0.71, "from_the_nearest_empty_site_or_its_periodic_image_Å": 6.02, "shares_that_site_with_number": 98, "neighbours_Å": [["B", 1.33], ["N", 1.33], ["B", 1.34]]}, {"atom": "another B (number 98)", "moved_Å": 0.62, "nearest_site": "B", "from_that_site_Å": 0.62, "from_the_nearest_empty_site_or_its_periodic_image_Å": 6.4, "shares_that_site_with_number": 99, "neighbours_Å": [["N", 1.33], ["N", 1.46], ["N", 1.46], ["B", 1.76]]}], "atoms_that_took_a_like_atom's_site": 0, "stored_energy_eV": 20.23, "stored_as_percent_of_the_kick": 21}, "energies_by_method": {"about": "Single points in VASP, without spin, on the r²SCAN structures from the kick of 97.2 eV, each less the perfect cell's energy in the same method. They show how far the methods agree on the energies behind the threshold, and aren't thresholds themselves.", "potential_energy_of_its_highest_frame": {"r²SCAN": {"eV": 67.2}, "PBEsol": {"eV": 64.51, "percent_over_r²SCAN": -4.0}, "RPBE": {"eV": 65.45, "percent_over_r²SCAN": -2.6}, "HSE06": {"eV": 68.42, "percent_over_r²SCAN": 1.8}, "with_other_settings": {"r²SCAN on four k-points": {"eV": 67.2, "percent_over_r²SCAN": 0.0}}, "the_methods_agree_on_its_sign": true}, "energy_stored_in_the_relaxed_damage": {"r²SCAN": {"eV": 20.23}, "PBEsol": {"eV": 19.33, "percent_over_r²SCAN": -4.5}, "RPBE": {"eV": 19.53, "percent_over_r²SCAN": -3.5}, "HSE06": {"eV": 21.33, "percent_over_r²SCAN": 5.4}, "with_other_settings": {"r²SCAN on four k-points": {"eV": 20.34, "percent_over_r²SCAN": 0.5}}, "the_methods_agree_on_its_sign": true}, "spin": "In r²SCAN, from parallel moments on the atoms around the damage, spin lowers its energy by 0.49 eV (2%), with a net moment of 2.0 μB."}, "projectiles_from_r²SCAN's_threshold_for_any_damage": {"about": "The least energy with which each could hand a free atom of this element 93.0 eV, in one head-on collision. These aren't a real ion's thresholds: it loses energy on its way in and pushes on several atoms at once, but in a compound can hand on more by way of another element's atom.", "ions_eV": {"H": 371.0, "He": 135.0, "B": 94.6, "F": 95.2, "Ar": 121.0, "As": 175.0, "Xe": 267.0}, "electron_keV": 421.0}, "structures": {"about": "Lengths are in Å, positions are Cartesian, and atoms are counted from 0.", "primitive_cell": {"symbols": ["B", "N"], "cell": [[0.0, 1.8044, 1.8044], [1.8044, 0.0, 1.8044], [1.8044, 1.8044, 0.0]], "positions": [[0.0, 0.0, 0.0], [0.9022, 0.9022, 0.9022]]}, "struck_atom_of_the_primitive_cell": 1, "supercell_in_primitive_vectors": [[5, -2, -3], [3, 3, -2], [4, -2, 2]], "struck_atom_of_the_supercell": {"number": 1, "starts_at": [0.902, 0.902, 0.902]}, "supercell_after_the_kick_of_97.2_eV": {"symbols": ["B", "N", "B", "N", "B", "N", "B", "N", "B", "N", "B", "N", "B", "N", "B", "N", "B", "N", "B", "N", "B", "N", "B", "N", "B", "N", "B", "N", "B", "N", "B", "N", "B", "N", "B", "N", "B", "N", "B", "N", "B", "N", "B", "N", "B", "N", "B", "N", "B", "N", "B", "N", "B", "N", "B", "N", "B", "N", "B", "N", "B", "N", "B", "N", "B", "N", "B", "N", "B", "N", "B", "N", "B", "N", "B", "N", "B", "N", "B", "N", "B", "N", "B", "N", "B", "N", "B", "N", "B", "N", "B", "N", "B", "N", "B", "N", "B", "N", "B", "N", "B", "N", "B", "N", "B", "N", "B", "N", "B", "N", "B", "N", "B", "N", "B", "N", "B", "N", "B", "N", "B", "N", "B", "N", "B", "N", "B", "N", "B", "N", "B", "N", "B", "N", "B", "N", "B", "N", "B", "N", "B", "N", "B", "N", "B", "N", "B", "N", "B", "N", "B", "N", "B", "N", "B", "N", "B", "N", "B", "N", "B", "N", "B", "N", "B", "N", "B", "N", "B", "N", "B", "N", "B", "N", "B", "N", "B", "N", "B", "N", "B", "N", "B", "N"], "cell": [[-9.0221, 3.6089, 5.4133], [1.8044, 1.8044, 10.8266], [0.0, 10.8266, 3.6089]], "positions": [[-2.67, -2.8, -2.79], [0.98, 0.97, 0.98], [0.01, 1.77, 1.78], [0.91, 2.71, 2.72], [0.05, 5.38, 1.82], [0.92, 6.31, 2.72], [-1.8, 1.8, 3.6], [-0.9, 2.7, 4.51], [0.01, 3.6, 3.61], [0.9, 4.51, 4.52], [0.01, 1.81, 5.41], [0.9, 2.7, 6.32], [-3.61, 3.61, 3.6], [-2.7, 4.51, 4.51], [-1.79, 5.41, 3.62], [-0.9, 6.32, 4.51], [0.03, 7.23, 3.63], [0.91, 8.13, 4.51], [-1.8, 3.61, 5.41], [-0.9, 4.51, 6.31], [0.0, 5.41, 5.41], [0.9, 6.32, 6.31], [-0.01, 3.6, 7.22], [0.89, 4.51, 8.11], [-5.42, 3.61, 5.41], [-4.51, 4.52, 6.32], [-3.61, 5.42, 5.42], [-2.71, 6.32, 6.32], [-1.81, 7.22, 5.41], [-0.91, 8.11, 6.32], [-0.01, 9.06, 5.38], [0.9, 9.94, 6.31], [-3.61, 3.62, 7.22], [-2.71, 4.52, 8.12], [-1.8, 5.41, 7.21], [-0.89, 6.32, 8.12], [0.01, 7.22, 7.2], [0.96, 8.12, 8.07], [-1.81, 3.61, 9.02], [-0.92, 4.53, 9.92], [0.01, 5.39, 9.02], [0.96, 6.27, 9.92], [0.01, 3.57, 10.82], [0.9, 4.5, 11.73], [-7.23, 5.38, 5.43], [-6.29, 6.32, 6.33], [-5.41, 7.21, 5.42], [-4.51, 8.12, 6.32], [-3.61, 9.02, 5.42], [-2.72, 9.92, 6.34], [-1.8, 10.81, 5.39], [-0.9, 11.72, 6.32], [-7.24, 3.63, 7.2], [-6.3, 4.52, 8.14], [-5.41, 5.42, 7.22], [-4.5, 6.32, 8.13], [-3.61, 7.22, 7.23], [-2.7, 8.14, 8.15], [-1.8, 9.02, 7.22], [-0.9, 9.91, 8.14], [0.0, 10.83, 7.21], [0.91, 11.73, 8.12], [-5.4, 3.63, 9.02], [-4.5, 4.52, 9.93], [-3.6, 5.43, 9.03], [-2.7, 6.35, 9.94], [-1.79, 7.2, 9.01], [-0.65, 8.02, 9.83], [0.13, 9.04, 8.93], [0.98, 9.93, 9.88], [-3.6, 3.62, 10.83], [-2.7, 4.52, 11.72], [-1.8, 5.42, 10.83], [-0.89, 6.34, 11.72], [0.13, 7.13, 10.84], [0.98, 8.08, 11.74], [-1.8, 3.6, 12.62], [-0.9, 4.51, 13.53], [0.01, 5.4, 12.63], [0.91, 6.31, 13.54], [-7.21, 7.2, 7.22], [-6.32, 8.12, 8.12], [-5.42, 9.02, 7.21], [-4.54, 9.92, 8.11], [-3.62, 10.82, 7.22], [-2.71, 11.73, 8.12], [-7.21, 5.42, 9.02], [-6.32, 6.32, 9.93], [-5.43, 7.22, 9.02], [-4.55, 8.12, 9.93], [-3.68, 9.04, 9.01], [-2.9, 10.01, 9.91], [-1.82, 10.83, 9.04], [-0.9, 11.71, 9.94], [-5.41, 5.41, 10.83], [-4.54, 6.3, 11.73], [-3.68, 7.21, 10.84], [-2.9, 8.11, 11.82], [-2.37, 9.2, 11.0], [-1.11, 8.91, 10.71], [0.16, 10.9, 10.75], [0.94, 11.74, 11.72], [-3.61, 5.41, 12.63], [-2.7, 6.32, 13.53], [-1.82, 7.24, 12.63], [-0.9, 8.14, 13.52], [0.17, 8.95, 12.71], [0.95, 9.92, 13.55], [-7.2, 10.83, 7.22], [-6.3, 11.72, 8.11], [-5.41, 12.63, 7.21], [-4.51, 13.54, 8.11], [-7.21, 9.02, 9.03], [-6.33, 9.93, 9.93], [-5.44, 10.84, 9.01], [-4.56, 11.78, 9.91], [-3.62, 12.65, 9.01], [-2.71, 13.54, 9.92], [-7.22, 7.22, 10.83], [-6.33, 8.12, 11.74], [-5.45, 9.03, 10.84], [-4.57, 9.94, 11.75], [-3.72, 10.91, 10.82], [-2.77, 11.76, 11.72], [-1.82, 12.64, 10.83], [-0.93, 13.53, 11.71], [-7.19, 5.43, 12.64], [-6.32, 6.31, 13.54], [-5.44, 7.21, 12.65], [-4.57, 8.11, 13.58], [-3.72, 9.02, 12.71], [-2.77, 9.92, 13.56], [-1.93, 10.81, 12.62], [-0.93, 11.7, 13.5], [0.0, 12.63, 12.64], [0.8, 13.58, 13.46], [-5.42, 5.4, 14.46], [-4.5, 6.31, 15.34], [-3.62, 7.21, 14.45], [-2.71, 8.12, 15.34], [-1.82, 9.03, 14.44], [-0.92, 9.91, 15.34], [0.01, 10.84, 14.44], [0.81, 11.66, 15.4], [-7.23, 12.66, 9.01], [-6.32, 13.55, 9.92], [-7.22, 10.84, 10.82], [-6.32, 11.75, 11.72], [-5.44, 12.67, 10.81], [-4.52, 13.55, 11.72], [-7.23, 9.02, 12.64], [-6.32, 9.92, 13.54], [-5.44, 10.84, 12.64], [-4.52, 11.74, 13.54], [-3.63, 12.65, 12.63], [-2.71, 13.54, 13.53], [-7.24, 7.17, 14.47], [-6.32, 8.09, 15.36], [-5.44, 9.0, 14.47], [-4.52, 9.92, 15.35], [-3.63, 10.83, 14.46], [-2.71, 11.72, 15.34], [-1.81, 12.62, 14.43], [-0.91, 13.52, 15.33], [-7.2, 12.65, 12.59], [-6.29, 13.54, 13.52], [-7.19, 10.81, 14.43], [-6.3, 11.72, 15.33], [-5.4, 12.64, 14.43], [-4.5, 13.54, 15.33], [-7.2, 8.97, 16.25], [-6.3, 9.9, 17.15], [-5.41, 10.81, 16.25], [-4.51, 11.72, 17.14], [-3.6, 12.63, 16.24], [-2.7, 13.53, 17.14], [-7.17, 14.45, 14.41], [-6.3, 15.34, 15.33], [-7.16, 12.62, 16.23], [-6.29, 13.52, 17.13], [-5.39, 14.44, 16.24], [-4.49, 15.34, 17.13], [-7.18, 14.47, 18.07], [-6.22, 15.27, 18.88]]}}, "run_times": ["r²SCAN relaxation of the crystal's own cell in VASP (2 atoms): 31 s on 16 vCPUs (AMD EPYC).", "r²SCAN relaxation in VASP (184 atoms): 177 s on 32 vCPUs (Intel Xeon).", "a leg of a r²SCAN trajectory in VASP, 20 runs (184 atoms): 1,235 to 3,776 s each on 32 vCPUs (AMD EPYC, Intel Xeon).", "r²SCAN relaxation after a trajectory, in VASP, 3 runs (184 atoms): 403 to 870 s each on 32 vCPUs (AMD EPYC, Intel Xeon).", "single points in VASP (r²SCAN, PBEsol, RPBE), 3 runs (184 atoms): 93 to 808 s each on 32 vCPUs (AMD EPYC, Intel Xeon).", "single point in VASP (r²SCAN), 4 runs (184 atoms): 178 to 1,647 s each on 32 vCPUs (AMD EPYC, Intel Xeon).", "single points in VASP (r²SCAN, HSE06), 3 runs (184 atoms): 481 to 1,556 s each on 32 vCPUs (AMD EPYC, Intel Xeon).", "r²SCAN single point in VASP, with Bader's charges by critic2 (184 atoms): 85 s on 32 vCPUs (AMD EPYC)."]}